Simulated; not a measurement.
{"formula": "Ti2Mn2RhIrGa2", "space_group": "P-4m2", "property": "a calculation that gave no result", "of": {"calculation": "magnetocrystalline anisotropy", "settings": {"functional": "r2SCAN", "self-consistent": false}}, "method": {"name": "magnetocrystalline anisotropy, for the crystal as relaxed in r²SCAN", "program": "dft"}, "notes": ["The remaining notes are on the crystal's structure and ground state.", "r²SCAN can choose the wrong magnetic order, or give one to a crystal that really has none."], "caution": "The crystal's structure or ground state is in some doubt; see the notes after the results.", "structure": {"cell": {"a": 4.432, "c": 5.847}, "sites": [["Ti", "2g", 0, 0.5, 0.2503], ["Mn", "1a", 0, 0, 0], ["Mn", "1c", 0.5, 0.5, 0.5], ["Rh", "1b", 0.5, 0.5, 0], ["Ir", "1d", 0, 0, 0.5], ["Ga", "2g", 0, 0.5, 0.7524]], "relaxed_in": "r²SCAN", "starting_structure": "a calculated one from the Open Quantum Materials Database"}, "ground_state": {"method": "r²SCAN", "program": "dft", "energy_above_hull_meV_per_atom": 44, "magnetic_order": "antiferromagnetic"}, "notes_on_the_results": {"notes": ["The anisotropy is not settled, since the spins' response to spin–orbit coupling comes out unstable. An unstable response may be the method's fault, or the calculated collinear order may be no minimum.", "The remaining notes are on the crystal's structure and ground state.", "Calculated moments can open a gap as narrow as this crystal's in one that is really a metal, as r²SCAN's do in TaSe₂, though a real gap may also be wider."]}, "run_times": {"this_calculation": ["r²SCAN single point with force-theorem magnetic anisotropy, stopped by an error, 3 runs (16 atoms, 75 k-points, spin-polarised): 32 to 55 s each on 16 vCPUs (AMD EPYC), summing to 2.2 min."]}}